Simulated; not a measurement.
{"molecule": "Ru(OMe)2", "what": "How dimethoxoruthenium ionises, takes up an electron and breaks into ions, in the gas", "formula": "C2H6O2Ru", "ligands": {"OMe": "methoxo"}, "about": "Each species is calculated as one molecule in vacuum, in its lowest form found. Molecules are chosen to fill series, and some have never been made.", "series": ["The ions of M(OMe)2, in the gas", "The ions of RuX2, in the gas", "The ions of Ru(OMe)ₙ, in the gas", "Ions by the loss of OMe from M(OMe)2, in the gas", "Ions by the loss of X from RuX2, in the gas", "Ions by the loss of OMe from Ru(OMe)ₙ, in the gas"], "method": {"program": "PySCF 2.15.1, with density fitting. Our own code converges most of its orbitals, by direct minimisation, moves the atoms, and does some of its sums in a faster order.", "structures": "Relaxed in ωB97X-D3(BJ) and def2-TZVP (def2-SVP on C and H past 12 atoms), with core potentials beyond Kr, and with diffuse s and p functions for an anion. Differences of its forces gave the harmonic vibrations. Hirshfeld's charges and spins rest on spherical, spin-restricted Hartree–Fock atoms in their ground configurations, with fractional fillings.", "search": "A neutral's shapes, conformers and spins were searched with the learned potential OrbMol-v2, and then with DFT. Each ion was relaxed in its likely spins, first in def2-SVP, from the neutral's structure, from forms that the potential proposed and, with up to 8 atoms, from stretched and bent ones. It's the lowest form that any start reached, even if its bonds changed. Other isomers weren't searched for, and may lie lower.", "energies": "Differences of single points on those structures, with all electrons and scalar relativity (X2C), in x2c-TZVPPall with diffuse s, p and d functions (on H, x2c-TZVPall with a diffuse s). Each electronic state is the lowest found in ωB97X-D3(BJ), and the other methods start from it. Open shells are unrestricted, and so is a singlet where that was found to lower it. The main method is ωB97M-V, whose VV10 term is added after convergence, and B2GP-PLYP is a double hybrid. Each species has the spin that is lowest in ωB97M-V, unless all three other functionals put another lower. PBE0, and r²SCAN more so, tend to spread a hole or an extra electron too widely, which makes such ions too stable. An anion counts only if it holds its electron, in ωB97M-V and at its own structure, since the energy of one that doesn't depends on the basis.", "CCSD(T)": "On BHandHLYP's determinant of the same state, in x2c-QZVPPall with diffuse s to f functions (on H, x2c-TZVPPall with diffuse s and p). The empty orbitals are cut to the natural ones with fillings over about 10⁻⁴, and MP2 adds the rest. The valence is correlated, with the outer core of groups 1 to 12 and the filled d shell of groups 13 and 14. It isn't extrapolated to a complete basis.", "shared_terms": "Every method's value includes the same spin–orbit shift, from two-component X2C with Boettger's screening, in a split-valence basis, with 30% exact and 70% non-collinear Slater exchange, whose spin part is scaled where a transition metal's spin would otherwise change. In tests that scaling itself lowered a state by up to 0.14 eV (2% of an ionisation energy), and which states had it isn't recorded. The shift can also miss much of a degenerate level's lowering, which matters most in small radicals of heavy metals. Adiabatic values and thresholds are for 0 K, with the same unscaled zero-point energies. Vertical ones have none. An affinity is positive where the anion lies below the neutral.", "neutrals_whose_search_was_refined_in_PBE0-D3(BJ)_in_dft": ["OCH3"]}, "checks_against_measurements": ["On 24 measured vertical ionisation energies of transition metals' compounds (d⁰ and d¹⁰ halides and oxides, metallocenes and two carbonyls), ωB97M-V is off by a mean of 0.22 eV (2.3%), which passes the limit of 5% that was set beforehand, as do its trends. It had no case like this one, so this counts as unchecked.", "On 23 measured adiabatic ionisation energies of transition metals' compounds (small oxides, carbonyls, Cp compounds and three monofluorides), ωB97M-V is off by a mean of 0.22 eV (2.9%), which passes the limit of 5% that was set beforehand, as do its trends. It had no case like this one, so this counts as unchecked.", "On 36 measured adiabatic electron affinities of transition metals' compounds (mostly oxides and carbonyls, with only two halides), ωB97M-V is off by a mean of 0.20 eV (9.8%), which passes the limit of 12% that was set beforehand, as do its trends. It had no case like this one, so this counts as unchecked.", "On 14 measured vertical detachment energies (two thirds of them of metal halides' closed-shell anions), ωB97M-V is off by a mean of 0.13 eV (2.7%), but that is too few to judge. It gave no value for 1 more. Its mean signed error is -2.0%, and its largest is 0.22 eV. Its differences between related molecules are 17% off, and 5 of the 5 that are clearly not zero have the right sign. The other methods' mean errors are PBE0-D3(BJ) 11.1% on 14, r²SCAN-D4 15.0% on 14, B2GP-PLYP-D3(BJ) 5.4% on 14, CCSD(T) 1.2% on 14.", "On 16 measured thresholds of dissociative ionisation (of halomethanes, three hydrides and three carbonyls), ωB97M-V is off by a mean of 0.25 eV (2.1%), which passes the limit of 3% that was set beforehand, as do its trends. It had no case like this one, so this counts as unchecked.", "Vertical affinities and the other thresholds have no check of their own."], "check_of_the_search": "120 of these molecules, of up to 25 atoms, were drawn at random and calculated again from other starts, with twice the search. Of 63 main-group ones, 59 kept their ionisation energies and adiabatic affinity within 0.05 eV (about 0.5% of an ionisation energy), and in 1 a value changed by over 0.2 eV or only one search found the ion. Of 57 with a transition metal, 54 kept their ionisation energies and adiabatic affinity within 0.05 eV (about 0.5% of an ionisation energy), and in none a value changed by over 0.2 eV or only one search found the ion.", "check_in_a_second_code": "Psi4 1.11 repeated ωB97M-V's single points for 56 small molecules drawn at random, from its own first guess and with no search for the electronic state. Of 99 adiabatic ionisation energies and affinities, 88 agree within 0.02 eV (about 0.2% of an ionisation energy, or 1% of an affinity), and 9 differ by over 0.1 eV. In 8 of those Psi4's total energies are the higher, as they would be if it stopped in a higher state. The median difference is 0.3 meV. ", "doubts": ["Some of these results are doubtful; see the notes after them."], "ionisation": {"vertical_ionisation_energy": {"eV": {"ωB97M-V": 8.39, "PBE0-D3(BJ)": 8.18, "r²SCAN-D4": 7.83, "B2GP-PLYP-D3(BJ)": 8.17, "CCSD(T)": 8.35}, "agreement": "They agree on its sign, and span 0.56 eV (7% of ωB97M-V's).", "of_which_eV": {"spin–orbit": -0.06}}, "adiabatic_ionisation_energy": {"eV": {"ωB97M-V": 7.7, "PBE0-D3(BJ)": 7.76, "r²SCAN-D4": 7.63, "B2GP-PLYP-D3(BJ)": 7.42, "CCSD(T)": 7.54}, "agreement": "They agree on its sign, and span 0.34 eV (4% of ωB97M-V's).", "of_which_eV": {"zero-point": 0.04, "spin–orbit": 0.01}}, "the_ion's_relaxation_from_the_neutral's_structure_in_ωB97M-V_eV": -0.8, "the_orbital_that_is_emptied_in_ωB97M-V": {"percent_on": {"Ru 4d": 44, "O 2p": 33, "Ru 5s": 15, "H 1s": 4}, "rms_radius_Å": 1.7, "without_that_electron_it_is_a": "quartet"}}, "attachment": {"vertical_electron_affinity": {"eV": {"ωB97M-V": 1.36, "PBE0-D3(BJ)": 1.17, "r²SCAN-D4": 1.22, "B2GP-PLYP-D3(BJ)": 1.36, "CCSD(T)": 1.42}, "agreement": "They agree on its sign, and span 0.25 eV (18% of ωB97M-V's).", "of_which_eV": {"spin–orbit": 0.0}}, "adiabatic_electron_affinity": {"eV": {"ωB97M-V": 1.54, "PBE0-D3(BJ)": 1.32, "r²SCAN-D4": 1.35, "B2GP-PLYP-D3(BJ)": 1.5, "CCSD(T)": 1.56}, "agreement": "They agree on its sign, and span 0.24 eV (16% of ωB97M-V's).", "of_which_eV": {"zero-point": 0.05, "spin–orbit": 0.01}}, "anion's_vertical_detachment_energy": {"eV": {"ωB97M-V": 1.66, "PBE0-D3(BJ)": 1.46, "r²SCAN-D4": 1.49, "B2GP-PLYP-D3(BJ)": 1.64, "CCSD(T)": 1.68}, "agreement": "They agree on its sign, and span 0.22 eV (13% of ωB97M-V's).", "of_which_eV": {"spin–orbit": 0.0}}, "the_ion's_relaxation_from_the_neutral's_structure_in_ωB97M-V_eV": -0.13, "the_extra_electron's_orbital_in_the_relaxed_anion_in_ωB97M-V": {"percent_on": {"Ru 5s": 49, "Ru 4d": 47}, "rms_radius_Å": 1.8, "without_that_electron_it_is_a": "quintet"}}, "breaking": {"a_threshold_is": "The least energy that an electron has to bring, for two parts at rest in their lowest forms. An ion can appear later than that, since no barrier or rate of breaking is calculated, and attachment happens only at the molecule's resonances, which aren't calculated either. A negative threshold means that the step gives out energy. To break a bond into neutrals or an ion pair, an electron usually has to excite the molecule first, which can take several eV more than the energy given. Only the breaks that are listed were calculated, and another, such as one within a ligand or the loss of H2 or HX, may need less.", "breaks": [{"parts": [{"species": "Ru(OMe)", "name": "methoxoruthenium", "spins": {"Ru(OMe)": "quartet", "Ru(OMe)⁺": "quintet", "Ru(OMe)⁻": "quintet"}, "in_ωB97M-V_eV": {"adiabatic ionisation energy": 7.31, "adiabatic electron affinity": 0.83}}, {"species": "OCH3", "name": "methoxy radical", "spins": {"OCH3": "doublet", "OCH3⁺": "singlet", "OCH3⁻": "singlet"}, "in_ωB97M-V_eV": {"adiabatic ionisation energy, to OCH3⁺ (rearranged)": 7.17, "adiabatic electron affinity": 1.46}, "notes": ["OCH3⁺ has 1 stretched or broken C–H bond (1.89 Å) and 1 new O–H contact at a bonding distance (0.98 Å).", "In the search's def2-SVP, the lowest form with the neutral's bonds is a triplet 3.5 eV higher, which may not be a minimum."]}], "thresholds": [{"bond dissociation energy at 0 K": "Ru(OMe)2 → Ru(OMe) + OCH3", "eV": {"ωB97M-V": 3.3, "PBE0-D3(BJ)": 3.38, "r²SCAN-D4": 3.48, "B2GP-PLYP-D3(BJ)": 3.51, "CCSD(T)": 3.62}, "agreement": "They agree on its sign, and span 0.32 eV (10% of ωB97M-V's).", "of_which_eV": {"zero-point": -0.13, "spin–orbit": -0.11}}, {"dissociative ionisation": "e⁻ + Ru(OMe)2 → Ru(OMe)⁺ + OCH3 + 2 e⁻", "eV": {"ωB97M-V": 10.61, "PBE0-D3(BJ)": 10.6, "r²SCAN-D4": 10.73, "B2GP-PLYP-D3(BJ)": 10.72, "CCSD(T)": 10.88}, "agreement": "They agree on its sign, and span 0.28 eV (3% of ωB97M-V's).", "of_which_eV": {"zero-point": -0.14, "spin–orbit": 0.0}, "dissociation_energy_of_Ru(OMe)2⁺_into_these_in_ωB97M-V_eV": 2.91}, {"dissociative ionisation": "e⁻ + Ru(OMe)2 → Ru(OMe) + OCH3⁺ (rearranged) + 2 e⁻", "eV": {"ωB97M-V": 10.48, "PBE0-D3(BJ)": 10.74, "r²SCAN-D4": 10.92, "B2GP-PLYP-D3(BJ)": 10.68, "CCSD(T)": 10.77}, "agreement": "They agree on its sign, and span 0.44 eV (4% of ωB97M-V's).", "of_which_eV": {"zero-point": -0.02, "spin–orbit": -0.11}, "dissociation_energy_of_Ru(OMe)2⁺_into_these_in_ωB97M-V_eV": 2.78}, {"dissociative attachment": "e⁻ + Ru(OMe)2 → Ru(OMe)⁻ + OCH3", "eV": {"ωB97M-V": 2.48, "PBE0-D3(BJ)": 2.5, "r²SCAN-D4": 2.49, "B2GP-PLYP-D3(BJ)": 2.56, "CCSD(T)": 2.44}, "agreement": "They agree on its sign, and span 0.12 eV (5% of ωB97M-V's).", "of_which_eV": {"zero-point": -0.16, "spin–orbit": -0.01}, "dissociation_energy_of_Ru(OMe)2⁻_into_these_in_ωB97M-V_eV": 4.02}, {"dissociative attachment": "e⁻ + Ru(OMe)2 → Ru(OMe) + OCH3⁻", "eV": {"ωB97M-V": 1.84, "PBE0-D3(BJ)": 2.0, "r²SCAN-D4": 2.09, "B2GP-PLYP-D3(BJ)": 2.01, "CCSD(T)": 2.08}, "agreement": "They agree on its sign, and span 0.25 eV (14% of ωB97M-V's).", "of_which_eV": {"zero-point": -0.16, "spin–orbit": -0.11}, "dissociation_energy_of_Ru(OMe)2⁻_into_these_in_ωB97M-V_eV": 3.38}, {"ion pair": "e⁻ + Ru(OMe)2 → Ru(OMe)⁺ + OCH3⁻ + e⁻", "eV": {"ωB97M-V": 9.15, "PBE0-D3(BJ)": 9.23, "r²SCAN-D4": 9.34, "B2GP-PLYP-D3(BJ)": 9.22, "CCSD(T)": 9.34}, "agreement": "They agree on its sign, and span 0.19 eV (2% of ωB97M-V's).", "of_which_eV": {"zero-point": -0.16, "spin–orbit": 0.0}}]}], "notes": ["In ωB97M-V the lowest dissociative ionisation here is e⁻ + Ru(OMe)2 → Ru(OMe) + OCH3⁺ (rearranged) + 2 e⁻, at 10.48 eV. Another is lower in PBE0-D3(BJ) and r²SCAN-D4.", "Of the thresholds given, the lowest whose ion keeps its own bonds is e⁻ + Ru(OMe)2 → Ru(OMe)⁺ + OCH3 + 2 e⁻, at 10.61 eV.", "In ωB97M-V the lowest dissociative attachment here is e⁻ + Ru(OMe)2 → Ru(OMe) + OCH3⁻, at 1.84 eV. It's the lowest in the other methods too."]}, "structures": [{"species": "Ru(OMe)2", "spin": "quintet", "⟨S²⟩_in_ωB97M-V": 6.01, "spins_relaxed": ["singlet", "triplet", "quintet"], "electronic_energies_of_other_low_spins_over_this_one_eV": {"singlet": {"ωB97M-V": 0.29, "PBE0-D3(BJ)": 0.44, "r²SCAN-D4": 0.4, "B2GP-PLYP-D3(BJ)": 0.56, "note": "This is a mixture of spins (⟨S²⟩ is 0.65 in ωB97M-V), so the pure singlet's gap may differ much."}, "triplet": {"ωB97M-V": 0.35, "PBE0-D3(BJ)": 0.47, "r²SCAN-D4": 0.39, "B2GP-PLYP-D3(BJ)": 0.43}}, "starts_relaxed": {"by the learned potential": 102, "by DFT": 4}, "in_ωB97X-D3(BJ)": {"parts": [{"part": "Ru", "count": 1, "Hirshfeld_charge_e": 0.57, "Hirshfeld_spin": 3.39}, {"part": "OMe", "count": 2, "distances_Å": {"Ru–O": 1.894}, "Hirshfeld_charge_e": -0.28, "Hirshfeld_spin": 0.31}], "angles_degrees": {"O–Ru–O": [179]}, "zero_point_energy_eV": 2.238, "atoms_Å": "Ru 0.000 0.000 0.000; C -2.050 1.064 2.016; O -0.871 1.108 1.265; H -2.019 1.834 2.795; H -2.185 0.091 2.507; H -2.928 1.255 1.386; C 0.578 -1.769 -2.436; O 0.903 -1.094 -1.254; H 1.495 -2.131 -2.916; H -0.063 -2.637 -2.233; H 0.057 -1.116 -3.148"}}, {"species": "Ru(OMe)2⁺", "spin": "doublet", "⟨S²⟩_in_ωB97M-V": 0.75, "spins_relaxed": ["doublet", "quartet", "sextet"], "electronic_energies_of_other_low_spins_over_this_one_eV": {"quartet": {"ωB97M-V": 0.22, "PBE0-D3(BJ)": 0.04, "r²SCAN-D4": -0.07, "B2GP-PLYP-D3(BJ)": 0.29}}, "starts_relaxed": {"by the learned potential": 60, "by DFT": 7}, "in_ωB97X-D3(BJ)": {"parts": [{"part": "Ru", "count": 1, "Hirshfeld_charge_e": 0.71, "Hirshfeld_spin": 0.93}, {"part": "OMe", "count": 2, "distances_Å": {"Ru–O": 1.718}, "Hirshfeld_charge_e": 0.14, "Hirshfeld_spin": 0.04}], "angles_degrees": {"O–Ru–O": [180]}, "zero_point_energy_eV": 2.282, "atoms_Å": "Ru 0.000 0.000 0.000; C -2.009 1.717 1.714; O -1.107 0.935 0.922; H -2.381 2.526 1.086; H -1.450 2.102 2.566; H -2.818 1.062 2.035; C 2.006 -1.720 -1.714; O 1.107 -0.935 -0.923; H 2.538 -1.040 -2.380; H 2.692 -2.223 -1.032; H 1.410 -2.438 -2.276"}}, {"species": "Ru(OMe)2⁻", "spin": "quartet", "⟨S²⟩_in_ωB97M-V": 3.77, "spins_relaxed": ["doublet", "quartet", "sextet"], "starts_relaxed": {"by the learned potential": 60, "by DFT": 7}, "in_ωB97X-D3(BJ)": {"parts": [{"part": "Ru", "count": 1, "Hirshfeld_charge_e": 0.0, "Hirshfeld_spin": 2.7}, {"part": "OMe", "count": 2, "distances_Å": {"Ru–O": 1.963}, "Hirshfeld_charge_e": -0.5, "Hirshfeld_spin": 0.15}], "angles_degrees": {"O–Ru–O": [180]}, "zero_point_energy_eV": 2.191, "atoms_Å": "Ru 0.000 0.000 0.000; C -1.352 1.450 2.318; O -0.938 1.403 1.003; H -1.842 2.418 2.542; H -0.517 1.343 3.035; H -2.081 0.658 2.566; C 1.351 -1.448 -2.320; O 0.939 -1.402 -1.004; H 1.842 -2.415 -2.544; H 0.516 -1.341 -3.036; H 2.081 -0.656 -2.568"}}], "notes_on_the_results": {"doubts": ["CCSD(T) is unsure, since its triples move it by 0.63 eV for the adiabatic ionisation energy.", "The methods disagree on the spin of Ru(OMe)2⁺: the quartet is lower in r²SCAN-D4, by up to 0.07 eV. The relaxed Ru(OMe)2⁺ is taken as the doublet in every method.", "The triplet of Ru(OMe)⁻ lies too close to its quintet to be sure of its spin.", "In the reference determinant of CCSD(T), Ru(OMe)2⁺ at the neutral's structure is a mixture of spins (⟨S²⟩ is 4.24, against 3.75 for a pure quartet), which makes CCSD(T) less sure."]}, "run_times": ["search over shapes, conformers and spins, with the learned potential OrbMol-v2, 2 runs (6 to 11 atoms): 26 to 55 s each on 4 vCPUs (Intel Xeon).", "ωB97X-D3(BJ) relaxations of a neutral species, with its vibrations, and its single points in four functionals and with spin–orbit coupling, and its ions at that structure, its Hartree–Fock orbitals and its dipole in small fields, in PySCF (11 atoms): 1,386 s on 8 vCPUs (AMD EPYC).", "CCSD(T) in a quadruple-zeta basis, in PySCF, 6 runs (11 atoms): 911 to 3,195 s each on 16 vCPUs (AMD EPYC).", "search over the ions' shapes, conformers and spins, with the learned potential OrbMol-v2, 3 runs (5 to 11 atoms): 33 to 70 s each on 4 vCPUs (AMD EPYC, Intel Xeon).", "ωB97X-D3(BJ) relaxations of a cation, with its vibrations, and its single points in four functionals and with spin–orbit coupling, in PySCF (11 atoms): 1,051 s on 8 vCPUs (Intel Xeon).", "ωB97X-D3(BJ) relaxations of an anion, with its vibrations, and its single points in four functionals and with spin–orbit coupling, in PySCF (11 atoms): 1,309 s on 8 vCPUs (AMD EPYC).", "ωB97X-D3(BJ) relaxations of a neutral species, with its vibrations, and its single points in four functionals and with spin–orbit coupling, and its ions at that structure, its Hartree–Fock orbitals and its dipole in small fields, in PySCF, 2 runs (5 to 6 atoms): 64 to 1,032 s each on 4 vCPUs (AMD EPYC, Intel Xeon).", "CCSD(T) in a quadruple-zeta basis, in PySCF, 6 runs (6 atoms): 237 to 379 s each on 8 vCPUs (AMD EPYC, Intel Xeon).", "ωB97X-D3(BJ) relaxations of a cation, with its vibrations, and its single points in four functionals and with spin–orbit coupling, in PySCF, 2 runs (5 to 6 atoms): 71 to 925 s each on 4 vCPUs (AMD EPYC).", "ωB97X-D3(BJ) relaxations of an anion, with its vibrations, and its single points in four functionals and with spin–orbit coupling, in PySCF, 2 runs (5 to 6 atoms): 70 to 719 s each on 4 vCPUs (AMD EPYC, Intel Xeon).", "CCSD(T) in a quadruple-zeta basis, in PySCF, 3 runs (5 atoms): 11 to 30 s each on 4 vCPUs (AMD EPYC)."]}